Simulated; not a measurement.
{"formula": "KAl(BH4)4", "space_group": "Fddd", "property": "band gap under pressure", "method": {"name": "r²SCAN, from cells of slightly less and more volume with the shape and atoms relaxed, at 0 K", "program": "dft", "known_error": "In our tests of r²SCAN on nine mostly stiff crystals without moments, the gap's dE/d ln V was on average 1.0 eV from the measured one and its dE/dP 7 meV per GPa, though a soft crystal's error per GPa can be many times that."}, "notes": ["The remaining notes are on the crystal's structure and ground state.", "The gap in r²SCAN is typically 20 to 30% too narrow, by our tests."], "structure": {"origin_choice": 2, "cell": {"a": 9.733, "b": 12.135, "c": 14.653}, "sites": [["K", "8a", 0.125, 0.125, 0.125], ["Al", "8b", 0.125, 0.125, 0.625], ["B", "32h", 0.0233, 0.3074, 0.9774], ["H", "32h", 0.0149, 0.0469, 0.8049], ["H", "32h", 0.013, 0.3437, 0.7914], ["H", "32h", 0.0535, 0.0003, 0.6787], ["H", "32h", 0.1116, 0.279, 0.2909]], "relaxed_in": "r²SCAN", "starting_structure": "a calculated one from the Materials Project"}, "values": {"gap_slope_with_pressure_meV_per_GPa": -191, "gap_slope_with_log_volume_eV": 1.89, "least_direct_gap_slope_with_log_volume_eV": 1.64, "hydrostatic_bulk_modulus_GPa": 9.9}, "ground_state": {"method": "r²SCAN", "program": "dft", "energy_above_hull_meV_per_atom": 0, "band_gap_eV": 7.1, "magnetic_order": "none"}, "notes_on_the_results": {"notes": ["With 2% less and more volume (steps of 0.02 in ln V), and the shape and atoms relaxed, the pressure changes by +0.21 and −0.19 GPa, which is a bulk modulus of 9.9 GPa. Each 1% of volume changes a by 0.18%, b by 0.41% and c by 0.42%.", "The r²SCAN gap changes by −38 meV when squeezed and by +38 meV when stretched, so dE/d ln V is 1.89 eV and dE/dP is −190.9 meV per GPa.", "The least direct gap changes by −33 meV when squeezed and by +33 meV when stretched, so its dE/d ln V is 1.64 eV and its dE/dP is −165.3 meV per GPa."]}, "run_times": {"this_property": ["r²SCAN relaxation in a fixed cell, 8 runs (44 atoms, 105 k-points): from 11 s (1 step) to 18 s (5 steps) on 16 vCPUs (AMD EPYC), summing to 2.0 min.", "r²SCAN single point with band energies, 3 runs (44 atoms, 3×3×3 k-mesh, bands at 40 k-points): 8 to 11 s each on 16 vCPUs (AMD EPYC), summing to 28 s.", "Together these used 39 vCPU-minutes."]}}